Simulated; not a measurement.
{"formula": "C10H9Cl2NO3", "space_group": "P-1", "property": "orbital make-up of the electronic states", "method": {"name": "r²SCAN+rVV10, with Löwdin's projections of the states", "program": "our DFT code", "known_error": "In our tests on 61 crystals, our DFT code and VASP agreed within 0.05 eV on a centre and 1 point on a share nine times in ten, but another choice of orbitals often changes a share by 10 to 60% of itself, and typically moves a centre by 0.1 eV, or by 0.3 for an early metal's d and 0.7 for a metal's p."}, "notes": ["Our DFT code projects the states on free atoms' orbitals, made orthogonal by Löwdin's method, and our own script averages over energy, so counts and shares are approximate.", "A shell's centre is the mean energy of the middle 80% of its filled states, over all its element's atoms, and its marks are the means around their 10% and 90% points. Its count includes its share of the bonds, so a formally empty shell has one too.", "Energies are from the valence-band top, and states are counted down to −12 eV. A shell may have gaps between its marks, so its centre is a mean and needn't be a level. Weight in a distant band can pull a mark far out, and the centre too.", "The shares of the highest filled and the lowest empty state are means over any states that are degenerate with them. Those within 0.3 eV can differ, since a flatter band nearby can outweigh that state.", "The rest of the states lies in shells that aren't named, such as most elements' outer s, or in no orbital, as between the atoms.", "The remaining notes are on the crystal's structure and ground state.", "In a crystal of molecules, the gap in r²SCAN+rVV10 was typically 35 to 45% narrower than by G₀W₀ in our tests."], "caution": "Some of these results are doubtful; see the notes after them.", "values": {"filled_shells": {"C 2p": {"electrons_per_atom": 2.6, "centre_eV": -4.93, "lower_mark_eV": -8.7, "upper_mark_eV": -1.0}, "H 1s": {"electrons_per_atom": 0.6, "centre_eV": -5.66, "lower_mark_eV": -9.4, "upper_mark_eV": -2.9}, "O 2p": {"electrons_per_atom": 4.6, "centre_eV": -3.68, "lower_mark_eV": -7.9, "upper_mark_eV": -0.8}, "N 2p": {"electrons_per_atom": 3.7, "centre_eV": -5.5, "lower_mark_eV": -10.1, "upper_mark_eV": -0.5}, "Cl 3p": {"electrons_per_atom": 5.1, "centre_eV": -3.04, "lower_mark_eV": -6.2, "upper_mark_eV": -1.2}}, "shares_within_0.3_eV_of_the_valence_band_top_percent": {"C 2p": 60, "N 2p": 15, "Cl 3p": 12, "O 2p": 11, "the rest": 1}, "shares_within_0.3_eV_of_the_conduction_band_bottom_percent": {"C 2p": 83, "O 2p": 6, "Cl 3p": 2, "H 1s": 2, "the rest": 7}, "shares_of_the_highest_filled_state_percent": {"C 2p": 60, "Cl 3p": 15, "N 2p": 14, "O 2p": 9, "the rest": 1}, "shares_of_the_lowest_empty_state_percent": {"C 2p": 85, "O 2p": 5, "H 1s": 2, "Cl 3p": 2, "the rest": 7}}, "structure": {"cell": {"a": 4.811, "b": 8.6, "c": 13.258, "alpha": 72.91, "beta": 81.43, "gamma": 83.78}, "sites": [["C", "2i", 0.0528, 0.0177, 0.1727], ["C", "2i", 0.063, 0.2389, 0.4626], ["C", "2i", 0.0706, 0.176, 0.2979], ["C", "2i", 0.0948, 0.7617, 0.1169], ["C", "2i", 0.151, 0.7071, 0.7287], ["C", "2i", 0.1567, 0.6431, 0.5612], ["C", "2i", 0.1798, 0.1484, 0.3939], ["C", "2i", 0.2344, 0.915, 0.1103], ["C", "2i", 0.2568, 0.6181, 0.658], ["C", "2i", 0.282, 0.6495, 0.0646], ["H", "2i", 0.0302, 0.6926, 0.1991], ["H", "2i", 0.0997, 0.2112, 0.9204], ["H", "2i", 0.2322, 0.6829, 0.8038], ["H", "2i", 0.2436, 0.5729, 0.507], ["H", "2i", 0.2681, 0.9882, 0.0273], ["H", "2i", 0.2992, 0.4391, 0.039], ["H", "2i", 0.3509, 0.0568, 0.4143], ["H", "2i", 0.4078, 0.0602, 0.2242], ["H", "2i", 0.4418, 0.8853, 0.1374], ["O", "2i", 0.1713, 0.5117, 0.0769], ["O", "2i", 0.2048, 0.9641, 0.8274], ["O", "2i", 0.4848, 0.3158, 0.9851], ["N", "2i", 0.1948, 0.0848, 0.2286], ["Cl", "2i", 0.197, 0.2058, 0.5823], ["Cl", "2i", 0.479, 0.5348, 0.3065]], "relaxed_in": "r²SCAN+rVV10", "starting_structure": "a measured one from the Crystallography Open Database"}, "ground_state": {"method": "r²SCAN+rVV10", "program": "our DFT code", "energy_above_hull_meV_per_atom": 227, "magnetic_order": "none"}, "notes_on_the_results": {"notes": ["What a shell has below the lowest energy that is counted, as in the 2s bands of N, O and F, is left out, so its count can be short. That limit may run through a band here, so the marks and centres of N 2p may depend on it.", "The remaining notes are on the crystal's structure and ground state.", "Its volume ends 7% smaller than in the measured structure from which it began. The calculation leaves out thermal and zero-point expansion."]}, "run_times": {"this_property": ["Our DFT code, r²SCAN+rVV10 single point with density of states (50 atoms, 54 k-points, 420-point k-mesh for the density of states): 63 s on 16 vCPUs (AMD EPYC)."]}}